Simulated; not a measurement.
{"material": "amorphous Ti₀.₉Si₀.₁O₂ on monolayer WSe₂", "family": "amorphous insulators on monolayer channels", "design": {"channel": "WSe2", "host": "Ti", "guest": "Si", "share": 0.1, "nitrogen": 0}, "what": "one cell of amorphous Ti₀.₉Si₀.₁O₂", "formula": "Ti32O72Si4", "method": "Quenched from the melt with the learned potential PET-MAD, which also gave the vibrations, and relaxed with its cell in r²SCAN (our DFT code). The gap with vibrations is from one snapshot, so its difference from the gap at rest is noisy. A gap is at Γ. It passes over one filled level for every 20 anions, and up to as many empty ones that are spread over fewer than ten atoms. The number of empty levels that are passed over is 0 in r²SCAN, 0 in HSE06, and in dielectric-dependent PBE0 0 at rest and 2 in the snapshot. So those four gaps may not all end on the same level. With no empty level passed over in each, and the same filled ones, the gaps would be 3.48, 4.66, 5.30 and 4.75 eV. Our DFT code is version 0.2.0, and VASP is version 6.6.1, in our patched build r10. PET-MAD gives forces in two ways, as the gradient of its energy and by a quicker direct prediction, which needn't agree with it. This cell was quenched with the gradient, and the glasses in the method's own check against measurements with the direct forces. The optical permittivity is from r²SCAN in VASP.", "check_against_measurements": {"summary": "This method failed its check, against 20 barriers for holes by photoemission on MoS₂ and WS₂ of one or more layers. A change of insulator was 1.31 eV off (root mean square), where 0.5 was allowed and predicting no change gives 1.28. The values were 1.0 eV off, and the worst, one each of TiO₂ and ZnO, 2.5 eV. Three changes of channel on silica were 0.95 eV off, against 0.57. Six conduction edges by internal photoemission were from 0.4 eV too low to 1.4 eV too high. These figures are from before hydrogen was tethered to the anions in the melt. The channel's gap, which the barrier for electrons subtracts, is unchecked, as are the density, the permittivity and the bonds.", "properties": {}}, "caveats": ["By our own rule, a cell is partly crystallised if its cations' strongest Bragg peak is over half a perfect crystal's. Glassy ones have 0.15 to 0.4 of it, and some lie between.", "The hybrid's gaps of these glasses can miss those of real films by about 2 eV either way. Silica's is 9.9 eV against a measured 8.9 (Afanas'ev and Stesmans, 2000)."], "quench_ps": 13.8, "partly_crystallised": false, "density_g_cm3": 3.074, "optical_permittivity_zz": 4.223, "gap_ev": {"r2scan": 3.483, "hse06": 4.663, "dielectric_dependent_pbe0": 5.302, "dielectric_dependent_pbe0_with_vibrations": 4.926}, "cations": {"Si": {"anions_around": 4.0, "median_bond_angstrom": 1.626}, "Ti": {"anions_around": 5.219, "median_bond_angstrom": 1.903}}, "largest_force_left_ev_angstrom": 0.037, "structure_from_learned_potential": {"lattice_angstrom": [[11.507, 0.0, 0.0], [0.0, 11.507, 0.0], [0.0, 0.0, 11.507]], "sites_fractional": [["O", 0.8793, 0.5726, 0.9926], ["Ti", 0.145, 0.3233, 0.9012], ["O", 0.897, 0.1257, 0.9164], ["O", 0.5876, 0.0712, 0.7436], ["Ti", 0.8179, 0.3536, 0.6447], ["Ti", 0.258, 0.266, 0.1385], ["O", 0.5214, 0.7091, 0.6367], ["O", 0.3495, 0.3892, 0.4349], ["Ti", 0.5971, 0.122, 0.8903], ["O", 0.2836, 0.5777, 0.3449], ["O", 0.7714, 0.4937, 0.3748], ["O", 0.5097, 0.2737, 0.8708], ["Ti", 0.9912, 0.0508, 0.2843], ["O", 0.1098, 0.9816, 0.2132], ["O", 0.852, 0.0187, 0.1778], ["O", 0.9425, 0.4459, 0.2308], ["Ti", 0.8426, 0.9944, 0.0166], ["Ti", 0.4651, 0.0664, 0.6387], ["O", 0.6833, 0.8228, 0.8461], ["O", 0.9735, 0.7442, 0.5503], ["O", 0.4669, 0.452, 0.6459], ["O", 0.9238, 0.2911, 0.4777], ["O", 0.2883, 0.1239, 0.5396], ["O", 0.6472, 0.0826, 0.3073], ["O", 0.4679, 0.0669, 0.9566], ["Ti", 0.5055, 0.1372, 0.2634], ["Ti", 0.0061, 0.59, 0.8948], ["O", 0.5485, 0.4668, 0.4038], ["O", 0.9136, 0.7346, 0.8216], ["O", 0.4274, 0.8351, 0.9487], ["O", 0.0651, 0.1778, 0.6259], ["O", 0.9006, 0.3535, 0.0316], ["O", 0.312, 0.6247, 0.0113], ["Ti", 0.5637, 0.7528, 0.9179], ["Ti", 0.2728, 0.7507, 0.92], ["Ti", 0.6124, 0.8105, 0.5574], ["O", 0.6911, 0.845, 0.2287], ["O", 0.6297, 0.7042, 0.4357], ["O", 0.9517, 0.2011, 0.2343], ["O", 0.156, 0.3125, 0.465], ["Ti", 0.4117, 0.3318, 0.7663], ["O", 0.1097, 0.243, 0.0407], ["Ti", 0.7483, 0.9626, 0.3103], ["O", 0.0302, 0.5678, 0.7402], ["O", 0.1077, 0.47, 0.9397], ["O", 0.4625, 0.2383, 0.6352], ["O", 0.6755, 0.3464, 0.5738], ["O", 0.8323, 0.8286, 0.0467], ["Ti", 0.8337, 0.4997, 0.1222], ["Si", 0.7392, 0.7601, 0.1265], ["O", 0.455, 0.0008, 0.1888], ["Ti", 0.3127, 0.2284, 0.4232], ["Ti", 0.01, 0.3128, 0.1529], ["Ti", 0.0232, 0.5968, 0.5872], ["O", 0.7034, 0.4138, 0.1315], ["O", 0.5322, 0.2374, 0.1459], ["Ti", 0.41, 0.4969, 0.3], ["Ti", 0.389, 0.9734, 0.051], ["O", 0.2546, 0.0794, 0.0658], ["Ti", 0.0376, 0.8484, 0.8767], ["O", 0.5191, 0.4672, 0.0119], ["O", 0.2471, 0.8697, 0.0547], ["Ti", 0.6436, 0.5901, 0.3345], ["Ti", 0.3657, 0.4777, 0.0056], ["O", 0.7281, 0.9046, 0.4616], ["O", 0.6974, 0.0246, 0.9803], ["O", 0.0397, 0.9553, 0.0035], ["Ti", 0.9547, 0.0953, 0.7483], ["Ti", 0.5275, 0.3562, 0.5257], ["O", 0.5481, 0.6175, 0.843], ["O", 0.8412, 0.2051, 0.7065], ["Si", 0.1566, 0.9753, 0.0817], ["O", 0.7683, 0.8153, 0.6485], ["O", 0.9108, 0.9431, 0.3745], ["O", 0.5153, 0.9382, 0.557], ["Ti", 0.4436, 0.6004, 0.7291], ["Ti", 0.8592, 0.2847, 0.8931], ["O", 0.323, 0.1808, 0.27], ["Si", 0.8088, 0.8226, 0.7852], ["Ti", 0.2148, 0.1239, 0.6979], ["Ti", 0.9096, 0.4411, 0.4045], ["O", 0.346, 0.0353, 0.7323], ["O", 0.0943, 0.7104, 0.9532], ["O", 0.7721, 0.6396, 0.1982], ["O", 0.366, 0.4703, 0.835], ["Ti", 0.2003, 0.4837, 0.443], ["O", 0.8854, 0.9389, 0.8258], ["O", 0.2542, 0.2639, 0.7708], ["Ti", 0.8832, 0.8776, 0.5291], ["O", 0.4818, 0.2143, 0.4158], ["O", 0.5153, 0.5996, 0.2411], ["O", 0.7035, 0.25, 0.9478], ["O", 0.2981, 0.3247, 0.9899], ["Si", 0.0488, 0.2234, 0.4942], ["O", 0.8959, 0.4869, 0.5724], ["O", 0.6261, 0.7201, 0.0532], ["O", 0.0159, 0.2824, 0.8257], ["O", 0.1878, 0.5577, 0.5751], ["O", 0.1542, 0.3394, 0.2273], ["O", 0.0422, 0.5311, 0.4191], ["O", 0.1739, 0.8489, 0.8169], ["Ti", 0.6006, 0.3373, 0.0419], ["O", 0.9325, 0.9903, 0.6184], ["O", 0.3586, 0.4128, 0.1724], ["O", 0.8104, 0.4067, 0.7893], ["O", 0.0661, 0.1148, 0.4084], ["O", 0.3264, 0.6901, 0.7847], ["O", 0.1058, 0.0573, 0.7922]]}, "structure_after_r2scan": {"lattice_angstrom": [[11.434, 0.113, -0.127], [0.113, 11.548, 0.145], [-0.127, 0.145, 11.444]], "sites_fractional": [["O", 0.8822, 0.5716, 0.9947], ["Ti", 0.146, 0.3265, 0.8987], ["O", 0.9001, 0.1256, 0.9152], ["O", 0.5832, 0.0797, 0.7416], ["Ti", 0.8137, 0.3541, 0.6477], ["Ti", 0.2592, 0.2603, 0.1349], ["O", 0.5245, 0.7104, 0.6337], ["O", 0.3492, 0.3875, 0.4322], ["Ti", 0.5942, 0.1257, 0.8888], ["O", 0.2787, 0.579, 0.3462], ["O", 0.7681, 0.4949, 0.3752], ["O", 0.5119, 0.2812, 0.8685], ["Ti", 0.9972, 0.0458, 0.2862], ["O", 0.117, 0.9747, 0.2181], ["O", 0.8569, 0.0134, 0.177], ["O", 0.9408, 0.4396, 0.2333], ["Ti", 0.8444, 0.9941, 0.0149], ["Ti", 0.4577, 0.0696, 0.6337], ["O", 0.6776, 0.8249, 0.8447], ["O", 0.9716, 0.7369, 0.5505], ["O", 0.4668, 0.4558, 0.6445], ["O", 0.9249, 0.2865, 0.4649], ["O", 0.2958, 0.1216, 0.5417], ["O", 0.6547, 0.0844, 0.3077], ["O", 0.4628, 0.0748, 0.9543], ["Ti", 0.5087, 0.1368, 0.2647], ["Ti", 0.01, 0.5874, 0.9011], ["O", 0.5437, 0.4703, 0.4007], ["O", 0.9115, 0.7331, 0.8254], ["O", 0.4291, 0.8406, 0.9492], ["O", 0.0636, 0.1745, 0.6246], ["O", 0.8985, 0.3541, 0.0319], ["O", 0.3158, 0.6299, 0.0096], ["Ti", 0.5598, 0.7494, 0.9121], ["Ti", 0.2774, 0.7582, 0.9192], ["Ti", 0.6117, 0.8126, 0.5543], ["O", 0.6924, 0.8474, 0.222], ["O", 0.6243, 0.7067, 0.4312], ["O", 0.9546, 0.1935, 0.2282], ["O", 0.1579, 0.3104, 0.4671], ["Ti", 0.4078, 0.3386, 0.7638], ["O", 0.11, 0.2441, 0.0383], ["Ti", 0.7528, 0.9608, 0.306], ["O", 0.0296, 0.5646, 0.7456], ["O", 0.1211, 0.4725, 0.9493], ["O", 0.4546, 0.245, 0.6337], ["O", 0.6732, 0.3453, 0.5702], ["O", 0.8357, 0.8267, 0.0442], ["Ti", 0.8308, 0.4998, 0.124], ["Si", 0.741, 0.7609, 0.1234], ["O", 0.4627, 0.0021, 0.1878], ["Ti", 0.3149, 0.2269, 0.4217], ["Ti", 0.0113, 0.3103, 0.1532], ["Ti", 0.0242, 0.5896, 0.5902], ["O", 0.6999, 0.4162, 0.1301], ["O", 0.5302, 0.2386, 0.1454], ["Ti", 0.4057, 0.501, 0.2957], ["Ti", 0.3932, 0.9758, 0.0503], ["O", 0.254, 0.0792, 0.069], ["Ti", 0.0321, 0.8411, 0.8887], ["O", 0.5107, 0.4676, 0.0098], ["O", 0.2511, 0.8709, 0.0551], ["Ti", 0.6374, 0.5931, 0.3332], ["Ti", 0.3567, 0.4781, 0.0042], ["O", 0.7308, 0.8987, 0.4579], ["O", 0.6968, 0.0248, 0.9791], ["O", 0.0394, 0.955, 0.0074], ["Ti", 0.9535, 0.0903, 0.7473], ["Ti", 0.5224, 0.3574, 0.5251], ["O", 0.5578, 0.6118, 0.8387], ["O", 0.843, 0.2038, 0.704], ["Si", 0.1588, 0.974, 0.0848], ["O", 0.7672, 0.8164, 0.6502], ["O", 0.9146, 0.9427, 0.379], ["O", 0.5152, 0.9422, 0.5567], ["Ti", 0.4472, 0.6023, 0.728], ["Ti", 0.8574, 0.2843, 0.8954], ["O", 0.3275, 0.1758, 0.2703], ["Si", 0.8052, 0.8232, 0.7886], ["Ti", 0.2143, 0.1255, 0.704], ["Ti", 0.9083, 0.4399, 0.4047], ["O", 0.3467, 0.0337, 0.7359], ["O", 0.0956, 0.7066, 0.9618], ["O", 0.7742, 0.6399, 0.1978], ["O", 0.3587, 0.476, 0.8301], ["Ti", 0.2004, 0.4826, 0.4453], ["O", 0.8811, 0.9379, 0.8312], ["O", 0.2515, 0.2677, 0.7686], ["Ti", 0.8844, 0.8738, 0.5317], ["O", 0.4848, 0.2131, 0.4173], ["O", 0.5086, 0.6038, 0.2348], ["O", 0.7035, 0.2479, 0.953], ["O", 0.3027, 0.319, 0.9881], ["Si", 0.0512, 0.2207, 0.4905], ["O", 0.8998, 0.4781, 0.5753], ["O", 0.628, 0.7199, 0.0484], ["O", 0.0106, 0.3013, 0.826], ["O", 0.1894, 0.5517, 0.58], ["O", 0.1566, 0.3318, 0.2274], ["O", 0.0413, 0.5295, 0.4201], ["O", 0.1638, 0.8493, 0.8191], ["Ti", 0.5981, 0.338, 0.04], ["O", 0.9363, 0.9828, 0.6243], ["O", 0.3525, 0.4158, 0.171], ["O", 0.7945, 0.4035, 0.7902], ["O", 0.0744, 0.1121, 0.4084], ["O", 0.339, 0.7033, 0.7855], ["O", 0.108, 0.068, 0.8028]]}, "run_times": ["r²SCAN and HSE06 on the channel in our DFT code, 2 runs (3 to 12 atoms): 24 to 45 s each on 16 vCPUs (AMD EPYC, Intel Xeon).", "melt and quench of the film with PET-MAD, 16 runs (135 atoms): 866 to 2,298 s each on 4 vCPUs (AMD EPYC, Intel Xeon).", "relaxation of the sheet on the film with PET-MAD and D3, 16 runs (171 atoms): 312 to 675 s each on 4 vCPUs (AMD EPYC, Intel Xeon).", "r²SCAN+rVV10 relaxation of the stack in our DFT code, 16 runs (171 atoms): 94 to 310 s each on 16 vCPUs (AMD EPYC, Intel Xeon).", "melt, quench and vibrations of the glass with PET-MAD, on its energy's gradient, 6 runs (108 atoms): 4,303 to 5,772 s each on 4 vCPUs (AMD EPYC).", "r²SCAN relaxation of the glass in our DFT code, 6 runs (108 atoms): 199 to 371 s each on 16 vCPUs (AMD EPYC, Intel Xeon).", "levels of the glass in our DFT code, once with HSE06 and twice with dielectric-dependent PBE0, 6 runs (108 atoms): 349 to 1,099 s each on 16 vCPUs (AMD EPYC, Intel Xeon)."]}